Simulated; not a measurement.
{"formula": "LaFeZnAl2", "space_group": "P4/mmm", "property": "relaxed structure and formation energy", "method": {"name": "r²SCAN", "program": "dft", "known_error": "On magnetic metals in our tests, it missed measured formation enthalpies by 0.08 eV per atom and volumes by 2% on average. Its competing phases and elements may have used any of our builds. Put on one zero, their energies agreed within 0.13 meV per atom in nine of ten, but about one magnetic run in fifty ended in another state."}, "notes": ["A learned potential took the relaxation's first steps, and DFT finished it. No distortion of lower symmetry was looked for, except any that an order of spins or orbitals brings, so the crystal may be unstable against one.", "The hull is built from a list of measured and predicted phases of these elements, in the same method. Most of those were relaxed by a learned potential and then loosely by DFT, which in a few left the potential's cell as it was.", "In our tests the cohesive energies of 22 transition metals missed by 0.4 eV per atom on average, and a compound carries its elements' errors in proportion.", "The states at the Fermi level are averaged over about 0.1 eV.", "Our list of phases has no other structure of this formula, so none was compared.", "r²SCAN puts the magnetic metals Cr, Fe and Co too low in energy beside many of their compounds, so one that has been made can seem unstable, most of all where that element is among its competing phases. In our tests, the formation energies of CoSb, Co₂P, Zr₂Co, HfCo₂, FeGe, FeSi and Cr₃Si lay about 0.1 to 0.2 eV per atom above measured ones, but those of Pt's alloys with Cr or Fe (CrPt₃, FePt, FePt₃ and Fe₃Pt) lay about as far below.", "r²SCAN can give a metal moments that are too large, or that the real one lacks, and can choose the wrong order."], "structure": {"cell": {"a": 4.593, "c": 4.697}, "sites": [["La", "1a", 0, 0, 0], ["Fe", "1d", 0.5, 0.5, 0.5], ["Zn", "1c", 0.5, 0.5, 0], ["Al", "2e", 0, 0.5, 0.5]], "relaxed_in": "r²SCAN", "before_relaxation": {"source": "a calculated one from the Alexandria database", "space_group": "P4/mmm", "cell": {"a": 4.553, "c": 4.71}, "sites": [["La", "1a", 0, 0, 0], ["Fe", "1d", 0.5, 0.5, 0.5], ["Zn", "1c", 0.5, 0.5, 0], ["Al", "2e", 0, 0.5, 0.5]]}}, "values": {"formation_energy_eV_per_atom": -0.264, "energy_above_hull_meV_per_atom": 160, "cohesive_energy_eV_per_atom": 3.71, "band_gap_eV": 0.0, "states_at_fermi_level_per_eV_per_atom": 0.31, "unenhanced_sommerfeld_coefficient_mJ_per_K2_per_mol_of_atoms": 0.73, "density_g_per_cm3": 5.26, "volume_Å3_per_atom": 19.82, "magnetic_order": "antiferromagnetic", "kind_of_order_is_decided_in_this_method": true, "net_moment_μB_per_formula_unit": 0.0, "dimensions_of_bonding": 3, "is_polar": false, "nearest_neighbours_Å": {"Fe–Al": 2.3, "Fe–Zn": 2.35, "La–Zn": 3.25}, "neighbours": {"La": "4 Zn at 3.25 Å and 8 Al at 3.28 Å [cuboctahedron]", "Fe": "4 Al at 2.30 Å and 2 Zn at 2.35 Å", "Zn": "2 Fe at 2.35 Å (180° apart) and 4 La at 3.25 Å", "Al": "2 Fe at 2.30 Å (180° apart), 4 Al at 3.25 Å, 4 La at 3.28 Å and 4 Zn at 3.28 Å"}, "lowest_mixture_of_other_formulas": [{"formula": "LaZn2Al2", "space_group": "I4/mmm", "share_of_atoms": 0.333, "formation_energy_eV_per_atom": -0.507, "structure_is_from": "the Materials Project"}, {"formula": "Fe3Al", "space_group": "R-3m", "share_of_atoms": 0.267, "formation_energy_eV_per_atom": -0.188, "structure_is_from": "our own calculations"}, {"formula": "LaAl2", "space_group": "Fd-3m", "share_of_atoms": 0.229, "formation_energy_eV_per_atom": -0.541, "structure_is_from": "the Materials Project"}, {"formula": "La6Zn7Al5", "space_group": "Cm", "share_of_atoms": 0.171, "formation_energy_eV_per_atom": -0.471, "structure_is_from": "our own calculations"}], "energy_above_that_mixture_meV_per_atom": 160}, "notes_on_the_results": {"notes": ["The formation energy is relative to double hcp La, ferromagnetic bcc Fe, hcp Zn and fcc Al."]}, "run_times": {"relaxation_and_ground_state": ["The learned potential PET-OMat, first guess at the structure, which DFT may not use (5 atoms): 10 s on 4 vCPUs (AMD EPYC).", "r²SCAN single point, 19 runs: from 6 s (5 atoms, 432 k-points, light settings) to 41 s (10 atoms, 432 k-points, spin-polarised) on 4 vCPUs (Intel Xeon), summing to 6.2 min.", "r²SCAN relaxation, 3 runs (5 atoms, spin-polarised): from 22 s (392 k-points, 5 steps) to 29 s (360 k-points, 5 steps) on 4 vCPUs (Intel Xeon), summing to 79 s.", "r²SCAN relaxation (10 atoms, 200 k-points, spin-polarised, 5 steps): 11 s on 16 vCPUs (Intel Xeon).", "r²SCAN single point with band energies, 3 runs (10 atoms, 432 k-points, spin-polarised): from 11 s (bands at 24 k-points) to 84 s (bands at 337 k-points) on 16 vCPUs, summing to 1.8 min.", "Together these used 62 vCPU-minutes."]}}